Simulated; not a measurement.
{"formula": "La3TiP5", "space_group": "P6_3/mcm", "property": "electric field gradients and quadrupole couplings", "method": {"name": "r²SCAN", "program": "dft", "known_error": "In our tests on 74 crystals, 83 quadrupole couplings of various elements lay typically 10% from the measured ones, and within 25% four times in five, though small ones can be far off."}, "notes": ["The gradients are for atoms at rest. Vzz is the tensor's principal value of largest size. A coupling is the size of eQVzz/h, for the isotope's tabulated quadrupole moment Q (Stone, IAEA, INDC(NDS)-0833, 2021). A site's number counts its element's sites in the structure's order."], "caution": "Some of these results are doubtful; see the notes after them.", "values": {"sites": {"La": {"Vzz_1e21_V_per_m2": -8.19, "asymmetry": 0.7, "Vzz_axis": "at right angles to c", "isotope": "139La", "quadrupole_coupling_size_MHz": 40.8, "highest_NQR_line_MHz": 8.29}, "Ti": {"Vzz_1e21_V_per_m2": -2.72, "asymmetry": 0.0, "isotope": "49Ti", "quadrupole_coupling_size_MHz": 16.3, "highest_NQR_line_MHz": 3.49}, "P1": {"Vzz_1e21_V_per_m2": 12.0, "asymmetry": 0.0}, "P2": {"Vzz_1e21_V_per_m2": 2.62, "asymmetry": 0.62}}}, "structure": {"cell": {"a": 8.792, "c": 5.79}, "sites": [["La", "6g", 0.3802, 0, 0.25], ["Ti", "2b", 0, 0, 0], ["P", "4d", "1/3", "2/3", 0], ["P", "6g", 0.7629, 0, 0.25]], "relaxed_in": "r²SCAN", "starting_structure": "a calculated one from the Open Quantum Materials Database"}, "ground_state": {"method": "r²SCAN", "program": "dft", "energy_above_hull_meV_per_atom": 89, "magnetic_order": "none"}, "notes_on_the_results": {"notes": ["At Ti, P1 and P2, a coarser mesh of k-points may change the gradient by up to a quarter, or by 0.04 × 10²¹ V/m² where it is small."]}, "run_times": {"this_property": ["r²SCAN single point with electric field gradients, 2 runs (18 atoms): 8 s (324 k-points) and 16 s (704 k-points) on 16 vCPUs (AMD EPYC)."]}}